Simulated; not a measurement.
{"formula": "Hf3Mo2Ag", "space_group": "P4/mmm", "property": "plasma frequency and Fermi velocity", "method": {"name": "r²SCAN", "program": "The DFT code and BoltzTraP2 26.3.1", "known_error": "In our tests on 28 metals, its plasma frequencies missed the measured ones by 13% in the median and were mostly too high, most of all in the magnets Fe and FeSn, at 1.7 and 2.6 times the measured."}, "notes": ["BoltzTraP2 interpolated the bands from 180 irreducible k-points. The sums over the Fermi surface are at 300 K, without spin–orbit coupling. The plasma frequency is Drude's, unscreened. All electrons are taken to have one mean free path λ, which isn't calculated. Correlations that make electrons heavier are left out."], "values": {"plasma_frequency_eV": 4.49, "rms_fermi_velocity_1e5_m_per_s": 4.18, "resistivity_times_mean_free_path_1e-16_ohm_m2": 11.0, "lowest_plasma_frequency_eV": 3.68, "highest_plasma_frequency_eV": 4.85, "resistivity_times_mean_free_path_along_best_axis_1e-16_ohm_m2": 9.37, "resistivity_times_mean_free_path_along_worst_axis_1e-16_ohm_m2": 16.9}, "structure": {"cell": {"a": 3.353, "c": 9.992}, "sites": [["Hf", "1a", 0, 0, 0], ["Hf", "2g", 0, 0, 0.3165], ["Mo", "2h", 0.5, 0.5, 0.1683], ["Ag", "1d", 0.5, 0.5, 0.5]], "relaxed_in": "r²SCAN", "starting_structure": "a calculated one from the Alexandria database"}, "ground_state": {"method": "r²SCAN", "program": "dft", "energy_above_hull_meV_per_atom": 87, "magnetic_order": "none"}, "notes_on_the_results": {"notes": ["The plasma frequency is 4.85 eV in the ab plane and 3.68 along c, with a root mean square of 4.49. On their own k-mesh, these sums have 0.83 states per eV and atom at the Fermi level.", "The resistivity times λ is 9.37 × 10⁻¹⁶ Ω m² in the ab plane and 16.9 along c, with a harmonic mean of 11.0."]}, "run_times": {"this_property": ["r²SCAN single point with band energies, 2 runs (6 atoms, 392 k-points): 17 s (bands at 180 k-points) and 36 s (bands at 84 k-points) on 4 vCPUs.", "r²SCAN single point with band energies (6 atoms, 392 k-points, bands at 320 k-points): 8 s on 16 vCPUs (AMD EPYC).", "BoltzTraP2, band interpolation and Boltzmann transport, 2 runs (6 atoms, 8 bands): 6 s (84 irreducible k-points) and 7 s (180 irreducible k-points) on 4 vCPUs (AMD EPYC).", "Together these used 6.5 vCPU-minutes."]}}